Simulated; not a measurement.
{"fragment": "Al(CH3)2", "formula": "AlC2H6", "covered_by": "CH3*, 12 in the cell, or 8.6 a nm²", "face": "Al₃Ti(110)", "about": "Part of a network of reactions for the thermal atomic layer deposition of Al3Ti on itself. The slab was cut from the crystal at rev-vdW-DF2's lattice (a = 3.833, c = 8.610 Å), and is 8.1 Å thick, with its lowest 57% of atoms held and Al outermost. In rev-vdW-DF2 it had the lowest surface energy of 23 endings of 9 low-index faces that aren't polar, each in its smallest cell, at chemical potentials midway between those of the film's equilibria with its two neighbouring solids. In rev-vdW-DF2's tests of this slab with Cl, CO and an adatom, a finer k-mesh than the energies' moved an energy of adsorption by up to 0.03 eV (1.9%), a wider cell (where the site was the same) by 0.007 eV (0.5%), and more held layers by 0.07 eV (4.5%), where the percentages are of those energies' mean size.", "method": "Plane-wave PAW DFT in our DFT code. rev-vdW-DF2 made the structures and vibrations, from starts that learned potentials proposed, and r²SCAN+rVV10, optB88-vdW and RPBE are single points on those structures. optB88-vdW is close kin to rev-vdW-DF2, so their agreement shows little. RPBE has no dispersion, so it binds large fragments too weakly, to the slab and to each other. A star marks what is adsorbed. Energies are electronic, with no zero-point energy unless they say so. PET-MAD ran with D3 dispersion. The slab is Al66Ti18, with its lowest 48 atoms held, in a cell of 1.40 nm² by 25 Å, with a dipole correction. Its k-mesh is 2×2 shifted for structures and 3×3 shifted for energies, which are extrapolated from a Gaussian smearing of 0.2 eV. Each energy had a search for lower electronic states. rev-vdW-DF2's also tested for a magnet, and the other methods have spin only where it found one. In a bond or a structure the slab's atoms are marked (s) and the layer's (l), and z is from the slab's highest atom under the layer alone. Atoms count as bonded within 1.22 times the sum of their covalent radii plus 0.1 Å, and hollows of different stacking aren't told apart. Wavenumbers are with the slab held still, so by the reduced mass the stretch of a bond to one of its atoms is too low, by up to about half where that atom is much the lighter. The layer is held still too, so the stretch of a heavy atom's bond to one of its light atoms can be several times too low. The layer's copies are spectators, and whatever the equation names is added to them. Every structure has that same count, which stay whole on the slab but are arranged anew, and its energy is taken against the layer alone, as its own search arranged it, which needn't be the lowest way. What is added can squeeze the spectators into the rest of a small cell, which can cost more than on a wide face at this coverage. Only a metal atom that is added, bare or in a complex, may bond to spectators, and not if one of its ligands is their like. Any other bond to one counts as another species, and so as another step. Whether such a layer would form, or last at a process's temperature, isn't tested here.", "the_layer_alone_in_rev-vdW-DF2": {"copies_by_their_bonds": {"C to 1 Al": 12}}, "known_errors": ["Against 9 binding energies of H, O and small molecules on Ru, Rh and Ir, derived from measurements, the mean absolute error was 0.33 eV (29% of the mean size) in rev-vdW-DF2, 0.49 (43%) in r²SCAN+rVV10, 0.33 (29%) in optB88-vdW and 0.29 (25%) in RPBE. In rev-vdW-DF2, all of them were too strong. RPBE's error is mostly that of NH₃ and two alkanes, which it binds too weakly or not at all. In rev-vdW-DF2, 7 differences between them of over 0.2 eV (0.61 on average) were 25% off, and 100% had the right sign. So rev-vdW-DF2 missed our pass mark (0.2 eV and 25%, with differences under 50% off and 85% right in sign). Trends between faces are barely tested. No measured case had a halogen, a precursor or a large ligand, or was on Mo or a compound.", "In all 26 whole reactions that were checked against tabulated enthalpies (of metal halides, carbonyls and RuO₄), all four methods put the way from the gaseous precursor to the film too far uphill, by a mean 1.6 to 1.9 eV a molecule (47% to 57% of the mean size). Their spread doesn't show this error, and how it's shared among the steps is unknown.", "That check is of clean faces. Among spectators only two values were checked, water's binding among O on Ru and CO's barrier to burning among O on Rh (with 0.44 of a layer, against the measured 0.5), and the mean absolute error was 0.18 eV (20% of the mean size) in rev-vdW-DF2, 0.33 (37%) in r²SCAN+rVV10, 0.18 (21%) in optB88-vdW and 0.27 (30%) in RPBE. These are too few for a pass.", "A lower arrangement may exist. A fragment that is no step's reactant has seldom had such a start.", "Of 161 random states and tops on covered faces, a search twice as long from another seed found one lower by over 0.1 eV for 29 (18%), by 1.12 eV at most, and only a higher one for 25. It found one for 1 of the 2 that had none.", "In 14 random cases with no spin in the narrower cells, VASP's r²SCAN+rVV10 gave the saddles' heights over their two ends within 0.008 eV of this program's on average (1.0% of their mean size), and 0.04 eV at worst."], "search": "The learned potential PET-MAD relaxed 68 starts, and then 32 changes to the lowest. Some were set aside, as a spectator rose out of contact with the slab (24 starts); it bonded to a spectator (12 starts); one of the slab's atoms left its site (8 starts). Another learned potential relaxed the lowest again. DFT relaxed 5 of the proposed structures.", "reaction": "Al(solid) + 2 CH4(g) → Al(CH3)2* + H2(g)", "its_energy_eV": {"clean": {"rev-vdW-DF2": 0.46, "r²SCAN+rVV10": 0.5, "optB88-vdW": 0.34, "RPBE": 1.04}}, "in_rev-vdW-DF2": {"bonded": "Al to 4 Al and 1 Ti", "bonded_on_the_clean_face": "Al to 4 Al and 1 Ti", "bonds_to_the_slab_Å": {"Al1–Al(s)": [2.92, 2.96, 2.98, 3.14], "Al1–Ti(s)": [2.95]}, "own_bonds_Å": {"Al1–C2": 1.99, "C2–H3": 1.1, "C2–H4": 1.1, "C2–H5": 1.1, "Al1–C6": 2.01, "C6–H7": 1.09, "C6–H8": 1.1, "C6–H9": 1.1}, "bader_charge_e": "not given, as its basins were doubtful", "work_function_eV": {"the_layer_alone": 4.4, "with_it": 4.56}, "wavenumbers_cm-1": "115 127 137 146 183 219 232 247 250 542 579 622 630 672 709 1163 1172 1401 1410 1412 1415 2930 2936 2995 3002 3039 3072", "to_the_nearest_spectators_Å": ["H7–H(l) 2.01", "H3–H(l) 2.04", "H3–H(l) 2.12"]}, "doubts": ["Some of these results are doubtful; see the notes after them."], "notes_on_the_results": {"doubts": ["In rev-vdW-DF2 3 of 5 starts of Al(CH3)2* didn't stay as they were. The lowest of those moved an atom of the surface by 2.0 Å, 0.59 eV below the given state, which may be short-lived.", "In rev-vdW-DF2 4 of 6 starts of Al(CH3)2* on the clean face didn't stay as they were. The lowest of those became Al(CH3)* + CH3*, 0.07 eV below the given state, which may be short-lived.", "The layer itself may not last. In rev-vdW-DF2 a structure of it in which one of the slab's atoms left its site lay 0.73 eV lower, and was set aside."]}, "run_times": ["a search for a fragment's layers with the learned potential PET-MAD (172 atoms): 10,396 s on 16 vCPUs (AMD EPYC).", "anneals by molecular dynamics, and relaxations with a learned potential, and not DFT (132 atoms): 80 s on one shared H100.", "relaxations with a learned potential, and not DFT, 2 runs (132 to 141 atoms): 2 to 3 s each on one shared H100.", "rev-vdW-DF2 relaxation of a slab in our DFT code, 10 runs (132 to 141 atoms): 74 to 630 s each on 16 vCPUs (AMD EPYC, Intel Xeon).", "rev-vdW-DF2 single point on a slab in our DFT code, with a search for lower electronic states, 5 runs (132 to 141 atoms): 18 to 200 s each on 16 vCPUs (AMD EPYC).", "a search for a fragment's poses with the learned potential PET-MAD (93 atoms): 332 s on 16 vCPUs (AMD EPYC).", "a search for a fragment's poses among spectators with the learned potential PET-MAD (141 atoms): 950 s on 16 vCPUs (AMD EPYC).", "r²SCAN+rVV10 single point on a slab in our DFT code, with a search for lower electronic states, 3 runs (132 to 141 atoms): 167 to 353 s each on 16 vCPUs (AMD EPYC, Intel Xeon).", "optB88-vdW single point on a slab in our DFT code, with a search for lower electronic states, 3 runs (132 to 141 atoms): 48 to 52 s each on 16 vCPUs (AMD EPYC).", "RPBE single point on a slab in our DFT code, with a search for lower electronic states, 3 runs (132 to 141 atoms): 36 to 94 s each on 16 vCPUs (AMD EPYC, Intel Xeon).", "rev-vdW-DF2 force constants of an adsorbate by finite differences in our DFT code, 2 runs (141 atoms): 390 to 831 s each on 16 vCPUs (AMD EPYC, Intel Xeon)."]}